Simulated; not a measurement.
{"formula": "MgPdIr2O6", "space_group": "Cmmm", "property": "Mössbauer parameters", "of": {"nucleus": "193Ir"}, "method": {"name": "r²SCAN", "program": "dft", "known_error": "These runs use the DFT code's usual PAW data, as the ground state did."}, "notes": ["The hyperfine field rests on the calculated magnetic order, leaves out its orbital and dipolar parts, which can be as large, and isn't given as a value. It has hardly been tested at this nucleus, and may be several times off.", "Spin–orbit coupling is left out, which can move the gradients at and beside Ir. In our tests it moved some heavy elements' by next to nothing, and Bi's in Bi₂Se₃ by over half.", "The gradients are those of the magnetic state, whose order, uneven filling of the orbitals or slight distortion can give a site a gradient or an asymmetry that the structure's symmetry forbids.", "The gradient at Ir depends on how its open d shell is filled, which spin–orbit coupling, left out here, can change. In our tests on four salts of Fe with nearly degenerate d orbitals, the splittings were mostly 1.6 to 3 times too large.", "Where the asymmetry is near 1, the signs and Vzz's axis say little.", "The remaining notes are on the crystal's structure and ground state.", "Without a U, r²SCAN can turn an insulating oxide or halide with moments into a metal.", "The magnetic orders were compared without spin–orbit coupling, which is strong on Ir, and can change which is lowest.", "r²SCAN can give a metal moments that are too large, or that the real one lacks, and can choose the wrong order."], "values": {"sites": {"Ir": {"isomer_shift_mm_per_s": -0.87, "quadrupole_splitting_mm_per_s": 1.93, "Vzz_1e21_V_per_m2": 11.2, "asymmetry": 0.88, "Vzz_axis": "at 88° to its shortest bond (to O)", "contact_hyperfine_field_T": null}}}, "structure": {"cell": {"a": 7.082, "b": 9.921, "c": 3.177}, "sites": [["Mg", "2a", 0, 0, 0], ["Pd", "2b", 0.5, 0, 0], ["Ir", "4f", 0.25, 0.25, 0.5], ["O", "4j", 0, 0.1515, 0.5], ["O", "8p", 0.2057, 0.3674, 0]], "relaxed_in": "r²SCAN", "starting_structure": "a calculated one from the Open Quantum Materials Database"}, "ground_state": {"method": "r²SCAN", "program": "dft", "energy_above_hull_meV_per_atom": 91, "magnetic_order": "ferromagnetic"}, "notes_on_the_results": {"notes": ["The parameters are for atoms at rest. Velocities are for the γ ray of 73 keV. The splitting has the sign of eQVzz, for the ground level's tabulated quadrupole moment Q of +751 mb (Stone, IAEA, INDC(NDS)-0833, 2021).", "At Ir the calculation gives a contact hyperfine field of −27.1 T, counted as positive along the crystal's net spin moment.", "By Löwdin's projections in the DFT code, Ir's d orbitals hold 7.04 electrons, and dxy + dx²−y² − (dxz + dyz)/2 − dz² is +0.06, with z along the axis of Vzz. These counts move charge from anions to cations, so they compare only between sites with like neighbours, and to about 0.03 electron. A positive imbalance makes Vzz more positive, but uneven p orbitals, which aren't counted, often outweigh it.", "The isomer shift is against Ir metal, from the density at the nucleus by a straight line that is fitted to the measured shifts of 7 sites. So few sites make the known error itself unsure, and five of them are complex ions, which we calculated in salts of our own choice."]}, "run_times": {"this_property": ["r²SCAN single point with electric field gradients (10 atoms, 3,456 k-points, spin-polarised): 1.9 min on 16 vCPUs (Intel Xeon).", "r²SCAN single point with electric field gradients on a coarser k-mesh as a check (10 atoms, 1,620 k-points, spin-polarised): 70 s on 4 vCPUs (Intel Xeon).", "r²SCAN single point (10 atoms, 768 k-points, spin-polarised): 28 s on 16 vCPUs (AMD EPYC).", "Together these used 42 vCPU-minutes."]}}